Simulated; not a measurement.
{"formula": "CsAgBr2", "space_group": "Cmcm", "property": "Bader charges", "method": {"name": "r²SCAN+rVV10, with Bader's analysis of the density", "program": "our DFT code", "known_error": "In our tests on over 100 crystals, our DFT code's and VASP's mean charges of an element differed by 0.01 e in the median, and by about 0.3 e at most, in perchlorates, where our DFT code's match a calculation with all the electrons."}, "notes": ["Sites are numbered by element in the order of the structure's list, and are given only where an element's atoms differ by 0.05 e or more.", "A Bader charge is not an oxidation state: in a salt it's usually smaller, and in an alloy it also counts how the atoms share the space.", "Our own script averages the atoms' charges, and gives any maximum of the density on a bond between two like atoms of a non-metal or metalloid to those atoms.", "The remaining notes are on the crystal's structure and ground state.", "r²SCAN+rVV10 puts Cu's and Ag's filled d levels too high, so such a compound's gap is typically 1 to 2 eV too narrow, and can close."], "structure": {"cell": {"a": 4.55, "b": 19.897, "c": 5.836}, "sites": [["Cs", "4c", 0, 0.0842, 0.25], ["Ag", "4c", 0, 0.2999, 0.25], ["Br", "4c", 0, 0.4324, 0.25], ["Br", "4c", 0, 0.7239, 0.25]], "relaxed_in": "r²SCAN+rVV10", "starting_structure": "a measured one from the Crystallography Open Database"}, "values": {"mean_charges_e": {"Cs": 0.84, "Ag": 0.47, "Br": -0.66}, "charges_of_unlike_sites_e": {"Br1": -0.72, "Br2": -0.59}, "mean_basin_volumes_Å3": {"Cs": 37.9, "Ag": 22.5, "Br": 35.8}}, "ground_state": {"method": "r²SCAN+rVV10", "program": "our DFT code", "energy_above_hull_meV_per_atom": 0, "magnetic_order": "none"}, "run_times": {"this_property": ["Our DFT code, r²SCAN+rVV10 single point with Bader charges (8 atoms, 189 k-points): 13 s on 4 vCPUs (AMD EPYC)."]}}